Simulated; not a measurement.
{"formula": "IrAsP", "space_group": "P2_1/c", "property": "Seebeck coefficient against doping and temperature", "of": {"carriers": "electrons"}, "method": {"name": "Boltzmann equation at a constant relaxation time, on r²SCAN's bands with spin–orbit coupling", "program": "The DFT code and BoltzTraP2 26.3.1", "known_error": "In our tests on 18 doped crystals with gaps under 1 eV in r²SCAN, it missed 76 measured coefficients by 24 μV/K in the median, and nine in ten by under 100."}, "notes": ["BoltzTraP2 interpolated the bands from 470 k-points that symmetry leaves distinct, and misses further points near the edges by about 1 meV.", "Each mass is that of one parabolic band with as many electrons and the same conductivity or Seebeck coefficient. Those are of the electrons alone, and count the undoped crystal's own among them.", "The values without an axis are for grains of all orientations side by side. In so low a symmetry the axes are the conductivity's principal ones, which are found anew at each doping and temperature.", "While one sign of carrier conducts, the coefficient depends on how the relaxation time changes with energy, and not on its length. The second set of values has scattering in proportion to the density of states, which in doped crystals missed measurements by more, nearly always falling short, and sometimes had the wrong sign.", "Doping only moves the Fermi level in the static crystal's bands, which is crude at 10²¹ per cm³. Phonon drag and polarons are left out, and whether the crystal can be so doped or so heated isn't calculated."], "caution": "Some of these results are doubtful; see the notes after them.", "structure": {"cell": {"a": 5.946, "b": 5.946, "c": 6.011, "beta": 111.64}, "sites": [["Ir", "4e", 0.2178, 0.0091, 0.2059], ["As", "4e", 0.3425, 0.6208, 0.1338], ["P", "4e", 0.1586, 0.1286, 0.8184]], "relaxed_in": "r²SCAN", "starting_structure": "a calculated one, made by putting other elements into a structure from the Materials Project or the Crystallography Open Database and relaxing it with the learned potential PET-OMat"}, "values": {"net_doping_per_cm3": [1e+18, 1e+19, 1e+20, 1e+21], "seebeck_coefficient_microvolt_per_K": {"300 K": [-504, -308, -133, -50], "600 K": [-606, -410, -223, -107], "900 K": [-264, -481, -298, -153]}, "seebeck_coefficient_with_scattering_by_density_of_states_microvolt_per_K": {"300 K": [-447, -253, -88, 4], "600 K": [-536, -340, -152, -16], "900 K": [-111, -386, -204, -49]}, "seebeck_coefficient_by_axis_microvolt_per_K": {"best conducting": {"300 K": [-503, -307, -133, -53], "600 K": [-609, -412, -226, -109], "900 K": [-380, -488, -301, -152]}, "second": {"300 K": [-503, -308, -131, -46], "600 K": [-602, -405, -223, -104], "900 K": [-216, -477, -296, -152]}, "third": {"300 K": [-505, -310, -135, -48], "600 K": [-607, -410, -218, -107], "900 K": [-161, -472, -294, -154]}}, "conductivity_over_relaxation_time_1e18_per_ohm_m_s": {"300 K": [0.025, 0.25, 2.4, 18], "600 K": [0.022, 0.22, 2.2, 17], "900 K": [0.032, 0.2, 1.9, 16]}, "conductivity_over_relaxation_time_by_axis_1e18_per_ohm_m_s": {"best conducting": {"300 K": [0.034, 0.34, 3.2, 25], "600 K": [0.031, 0.3, 2.9, 24], "900 K": [0.038, 0.27, 2.6, 23]}, "second": {"300 K": [0.021, 0.21, 2.0, 14], "600 K": [0.018, 0.18, 1.8, 14], "900 K": [0.029, 0.16, 1.5, 13]}, "third": {"300 K": [0.02, 0.2, 1.9, 13], "600 K": [0.018, 0.18, 1.8, 13], "900 K": [0.029, 0.16, 1.5, 12]}}, "undoped_seebeck_coefficient_microvolt_per_K": {"600 K": 433, "900 K": 312}, "undoped_seebeck_coefficient_with_scattering_by_density_of_states_microvolt_per_K": {"600 K": 552, "900 K": 356}, "undoped_seebeck_coefficient_by_axis_microvolt_per_K": {"best conducting": {"600 K": 604, "900 K": 424}, "second": {"600 K": 554, "900 K": 400}, "third": {"600 K": -131, "900 K": -34}}, "undoped_conductivity_over_relaxation_time_1e18_per_ohm_m_s": {"600 K": 0.00084, "900 K": 0.031}, "undoped_conductivity_over_relaxation_time_by_axis_1e18_per_ohm_m_s": {"best conducting": {"600 K": 0.0011, "900 K": 0.04}, "second": {"600 K": 0.00089, "900 K": 0.033}, "third": {"600 K": 0.00053, "900 K": 0.021}}, "undoped_carriers_of_each_sign_per_cm3": {"600 K": 1e+16, "900 K": 4.5e+17}, "fermi_level_above_the_conduction_band_bottom_eV": {"300 K": [-0.09, -0.02, 0.06, 0.26], "600 K": [-0.23, -0.11, 0.02, 0.23], "900 K": [-0.4, -0.23, -0.04, 0.2]}, "conductivity_mass_in_electron_masses": {"300 K": [1.1, 1.1, 1.2, 1.6], "600 K": [1.3, 1.3, 1.3, 1.7], "900 K": [1.4, 1.4, 1.5, 1.8]}, "seebeck_mass_in_electron_masses": {"300 K": [1.1, 1.1, 1.1, 1.7], "600 K": [1.2, 1.2, 1.3, 2.0], "900 K": [1.5, 1.5, 1.6, 2.1]}, "highest_power_factor_over_relaxation_time_1e10_W_per_m_K2_s": {"300 K": 4.4, "600 K": 20, "900 K": 37}, "doping_at_that_power_factor_per_cm3": {"300 K": 1e+21, "600 K": 1e+21, "900 K": 1e+21}, "seebeck_coefficient_at_that_power_factor_microvolt_per_K": {"300 K": -50, "600 K": -107, "900 K": -153}, "with_a_coefficient_of_at_least_100_microvolt_per_K": {"highest_power_factor_over_relaxation_time_1e10_W_per_m_K2_s": {"300 K": 4.2}, "doping_at_that_power_factor_per_cm3": {"300 K": 9e+19}, "seebeck_coefficient_at_that_power_factor_microvolt_per_K": {"300 K": -138}}, "gap_of_these_bands_eV": 0.91}, "ground_state": {"method": "r²SCAN", "program": "dft", "energy_above_hull_meV_per_atom": 0, "magnetic_order": "none"}, "notes_on_the_results": {"notes": ["The undoped crystal's own electrons and holes change the coefficient by 10 μV/K or more up to 10¹⁸ per cm³ at 900 K, and the second set's often at heavier doping and lower temperature too. Those values hang on the gap, and on giving electrons and holes the same relaxation time. r²SCAN usually makes a gap too narrow. HSE06 gives these bands a gap of 1.30 eV.", "The bands have a gap of 0.91 eV, against a gap of 0.93 eV without spin–orbit coupling.", "Within 0.3 eV of their bottom, the conduction bands have minima at Γ (one valley).", "The undoped values hang on the gap, and the coefficient above all on the assumption that electrons and holes have the same relaxation time. At 600 K they hold only for a perfect crystal, since a real one's defects can outnumber so few carriers. At 300 K the gap is too wide for the sums to give them.", "The highest power factor is sought among the dopings of 10¹⁷ to 10²¹ per cm³ that give the coefficient the carriers' own sign, and leave the Fermi level within 0.5 eV of the gap. At 300, 600 and 900 K it is still rising at one of those limits. At 300 K its coefficient is under 100 μV/K in size, so the carriers' own conduction of heat would leave a poor thermoelectric.", "The remaining notes are on the crystal's structure and ground state.", "At its size, the gap in r²SCAN is typically 20 to 40% too narrow, by our tests, and can be under half the real one."]}, "run_times": {"this_property": ["r²SCAN+SOC single point with band energies, 4 runs (12 atoms, 96 k-points): from 24 s (bands at 65 k-points) to 51 s (bands at 177 k-points) on 16 vCPUs, summing to 2.6 min.", "BoltzTraP2, band interpolation and Boltzmann transport (12 atoms, 8 bands, 470 irreducible k-points): 5 s on 4 vCPUs (AMD EPYC).", "BoltzTraP2, band interpolation and search for valleys (12 atoms, 8 bands, 470 irreducible k-points): 3 s on 4 vCPUs (AMD EPYC).", "Together these used 43 vCPU-minutes."]}}